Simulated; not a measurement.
{"formula": "Ce2Ni4GeSi3", "space_group": "P-4m2", "property": "band gap", "method": {"name": "HSE06, without phonons or spin–orbit coupling", "program": "dft", "known_error": "In our tests HSE06 closed several narrow gaps, of up to 0.3 eV, and an optical one of 0.75 eV. A zero can also be false where the real crystal has a lower symmetry."}, "notes": ["The remaining notes are on the crystal's structure and ground state.", "r²SCAN leaves the 4f electron of trivalent Ce at the Fermi level, which can make an insulator a metal. A partly filled 4f shell has several states in r²SCAN, and a calculation can end in one that is up to 0.1 eV per atom above the lowest.", "r²SCAN can give a metal moments that are too large, or that the real one lacks, and can choose the wrong order."], "structure": {"cell": {"a": 4.046, "c": 9.47}, "sites": [["Ce", "2g", 0, 0.5, 0.247], ["Ni", "1a", 0, 0, 0], ["Ni", "1b", 0.5, 0.5, 0], ["Ni", "2g", 0, 0.5, 0.6273], ["Ge", "1c", 0.5, 0.5, 0.5], ["Si", "1d", 0, 0, 0.5], ["Si", "2g", 0, 0.5, 0.8745]], "relaxed_in": "r²SCAN", "starting_structure": "a calculated one from the Alexandria database"}, "values": {"band_gap_eV": 0.0}, "ground_state": {"method": "r²SCAN", "program": "dft", "energy_above_hull_meV_per_atom": 10, "band_gap_eV": 0.0, "magnetic_order": "antiferromagnetic"}, "run_times": {"this_property": ["HSE06 single point with band energies, 2 runs (20 atoms, 75 k-points, bands at 16 k-points, spin-polarised): 50 to 79 min each on 32 vCPUs (Intel Xeon).", "PBEsol+U single point, 2 runs (20 atoms, 8 k-points, spin-polarised): 48 to 75 s each on 4 vCPUs (Intel Xeon).", "PBEsol+U search for the lowest filling of the orbitals (20 atoms, 8 k-points, spin-polarised, light settings): 2.4 min on 4 vCPUs (Intel Xeon).", "Together these used 69 vCPU-hours."]}}